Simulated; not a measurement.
{"formula": "Mg6GeO8", "space_group": "Fm-3m", "property": "point defect", "of": {"defect": "F on O's site", "site": ["O", "24e", 0.2274, 0, 0]}, "method": {"name": "r²SCAN supercell at one k-point, searched from several starting structures in PBEsol, corrected for its size, and set against HSE06's band edges", "program": "VASP 6.6.1, with our DFT code for the band edges and the permittivity, and pydefect 0.10.1 for the correction", "known_error": "Twenty donors' levels were 0.15 eV from measured ones on average, but the seven deeper than 0.1 eV were 0.4 off and the worst 1.4; formation energies were 0.5 eV off for Schottky and Frenkel pairs, nearly all in halides, and a like calculation of neutral oxygen vacancies was 0.8 eV off."}, "notes": ["The remaining notes are on the crystal's structure and ground state.", "The gap in r²SCAN is typically 20 to 30% too narrow, by our tests."], "caution": "Some of these results are doubtful; see the notes after them.", "values": {"host_band_gap_eV": 6.18, "stable_charges": [1, -1], "transition_levels": [{"charges": "+1/-1", "above_valence_band_eV": 5.23, "below_conduction_band_eV": 0.95}], "formation_energy_with_fermi_level_at_valence_band_top_eV": {"+1": -2.63, "0": 2.72, "-1": 7.84}, "formation_energy_with_fermi_level_in_mid_gap_eV": 0.46, "growth_for_these_energies": {"favours_the_defect": "most", "chemical_potentials_from_elements_at_0_K_eV": {"F": -4.3, "O": -3.04}, "in_equilibrium_with": ["the phases into which the crystal would decompose, in its place", "elemental Ge", "solid MgO from the Materials Project", "solid MgF₂ from the Materials Project"]}, "capture_of_a_carrier": {"charge_before": -1, "captures": "hole", "zero_phonon_line_eV": 5.12, "relaxation_energy_eV": 1.66, "mean_phonon_energy_meV": 60, "huang_rhys_factor": 27.8, "classical_barrier_to_nonradiative_capture_eV": 1.8, "emission_peak_if_radiative_eV": 3.46, "emission_width_at_300_K_eV": 0.82}}, "structure": {"cell": {"a": 8.386}, "sites": [["Mg", "24d", 0, 0.25, 0.25], ["Ge", "4a", 0, 0, 0], ["O", "8c", 0.25, 0.25, 0.25], ["O", "24e", 0.2274, 0, 0]], "relaxed_in": "r²SCAN", "starting_structure": "a calculated one from the Alexandria database"}, "ground_state": {"method": "r²SCAN", "program": "our DFT code", "energy_above_hull_meV_per_atom": 11, "magnetic_order": "none"}, "notes_on_the_results": {"notes": ["Charges from +1 to −1 were calculated, in a supercell of 90 atoms whose images lie 10.3 Å apart. There, at one mean-value k-point, away from Γ, VASP relaxed nine defect structures with PBEsol, and then, with r²SCAN, the best at each charge that the defect held. A relaxation stops, often at its first step in the second functional, once it is predicted to gain under 4 meV more in the first or 8 meV in the second, and that gain is counted. One that runs out of steps may have up to 50 meV left. The size correction (after Kumagai and Oba) uses a static permittivity of 8.7. Of two sites it is on the one that is lowest at a charge of +1, by 0.23 eV in PBEsol. Its other charges were started only there, and on another site its levels may differ.", "Aligned by the mean electrostatic potential, HSE06's valence-band top lies 0.83 eV below r²SCAN's, and its conduction-band bottom 0.21 eV above r²SCAN's, whose gap is 5.15 eV with the supercell's settings. Unless it is said below, a deep level stays put while those edges move, so its depth changes by that edge's shift.", "The level (+1/−1) takes more than one electron at once (negative U), and there the charge 0 lies 0.11 eV higher.", "At a charge of +1, it has 4 Mg at 2.18 Å and 1 Ge at 2.21 Å, where O had 1 Ge at 1.91 Å and 4 Mg at 2.11 Å. At a charge of −1, it has 4 Mg at 2.23 Å, 1 Ge at 2.70 Å and 4 O at 2.71 Å, where O had 1 Ge at 1.91 Å and 4 Mg at 2.11 Å, and lies 0.9 Å off the site.", "These energies put the crystal 11 meV per atom above its competing phases of other formulas, which is within the functional's error, so it is taken as level with them, which narrows the chemical potentials' range or fixes them.", "At a charge of −1 the defect can capture a hole from the valence-band top, which frees 5.12 eV. The atoms then move, by 2.1 amu^½ Å in mass-weighted distance, and give 1.66 eV to phonons, so the emission peaks at 3.46 eV. Of that relaxation, 0.44 eV is the correction for the cell's size, mostly for the ions' polarisation beyond it. The motion and its forces are only those within the cell. By the forces that set off that motion, the phonons' mean energy is 60 meV, and so the Huang–Rhys factor is 28. That makes the band 0.74 eV wide at half its height in the cold, and 0.82 eV at 300 K. The two states' parabolas cross 1.8 eV up, which is the classical barrier to capture without light. Any error in HSE06's gap passes into these energies. This capture is at the level (0/−1), 5.12 eV above the valence-band top and 1.06 eV below the conduction-band bottom. That isn't among the levels above, since the state at a charge of 0 misses being stable by 0.11 eV where it comes nearest. In that state, with one unpaired electron and 38% of the atoms' spin on one Ge, it has 4 Mg at 2.19 Å and 1 Ge at 2.58 Å, where O had 1 Ge at 1.91 Å and 4 Mg at 2.11 Å, and lies 0.6 Å off the site. Stiff modes rule the phonons' mean energy, so the Huang–Rhys factor is a lower bound. The hole is taken from its band's edge, though by this method it first traps itself in this crystal, by 0.73 eV, which would lower the zero-phonon line by as much. In our tests in GaN, this method's emission peaks were 0.15 to 0.9 eV too low.", "F₂ and O₂ are taken as no richer than at 1000 K and 1 bar, and all else is at 0 K. With the Fermi level less than 2.63 eV above the valence-band top its energy is below zero, so it would form until it had pushed the Fermi level back.", "Only the nearest neighbours are listed, so longer bonds may be left out. HSE06 often makes so wide a gap too narrow, by a few tenths of an eV or, in the widest, by over 2 eV, so levels may lie further from one edge or both than is given, and one just inside the true gap may be missed. The edges' error also passes into the formation energies of charged states, and of those with a shallow or localised carrier."]}, "run_times": {"this_property": ["Our DFT code, r²SCAN single point (15 atoms, 4×4×4 k-mesh): 4 s on 4 vCPUs (AMD EPYC).", "Our DFT code, HSE06 single point with band energies (15 atoms, 4×4×4 k-mesh, bands at 1 k-point): 19 s on 16 vCPUs (AMD EPYC).", "Our DFT code, r²SCAN single point with band energies (15 atoms, 5×5×5 k-mesh, bands at 4 k-points): 4 s on 4 vCPUs (AMD EPYC).", "Our DFT code, r²SCAN DFPT Γ-point phonons, permittivity and Born charges with their ground state (15 atoms, 4×4×4 k-mesh, further k-points of its own for the field's response): 16 s on 16 vCPUs (AMD EPYC).", "pydefect, finite-size charge corrections, 9 runs: 2 to 3 s each on 4 vCPUs (AMD EPYC), summing to 26 s.", "Its runs, timed or not, include those on the perfect crystal, and any on an element, but not those behind its hull of competing phases."]}}